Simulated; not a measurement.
{"formula": "Co8Ni", "space_group": "I4/mmm", "property": "magnetic ground state among collinear orders", "method": {"name": "r²SCAN", "program": "dft", "known_error": "On metals of V to Ni other than oxides and halides in our tests, it told rightly whether a magnet has a net moment or is an antiferromagnet in 82 of 96, made strong magnets' net moments 14% too large on average, and gave moments to 13 of 22 that have no magnetic order. Its competing phases and elements may have used one too. Put on one zero, their energies agreed within 0.13 meV per atom in nine of ten, but about one magnetic run in fifty ended in another state."}, "notes": ["The moments are spins alone, and a site's is that within a sphere whose radius is about 0.4 of its atom's shortest bond.", "A label such as Co1 counts that element's sites, in the structure's order.", "Moments that are too large can reverse the polarisation's sign, as they do in iron.", "r²SCAN puts the magnetic metals Cr, Fe and Co too low in energy beside many of their compounds, so one that has been made can seem unstable, most of all where that element is among its competing phases.", "In our tests r²SCAN made most magnetic metals' net moments too large, a few by over half. A weak moment can be several times too large, and even a large one may not be real."], "caution": "Some of these results are doubtful; see the notes after them.", "structure": {"cell": {"a": 7.453, "c": 3.506}, "sites": [["Co", "8h", 0.3335, 0.3335, 0], ["Co", "8i", 0.3328, 0, 0], ["Ni", "2a", 0, 0, 0]], "relaxed_in": "r²SCAN", "starting_structure": "a calculated one from the Alexandria database"}, "values": {"magnetic_order": "ferromagnetic", "kind_of_order_is_decided_in_this_method": true, "net_moment_μB_per_formula_unit": 15.61, "magnetisation_T": 1.87, "site_moments_μB": {"Co1": 1.97, "Co2": 1.97, "Ni": 0.77}, "spin_polarisation_at_fermi_level_percent": -63, "list_of_orders": [{"order": "parallel spins", "energy_meV_per_magnetic_atom": 0}, {"order": "spins opposed in none of the Co2–Ni pairs at 2.48 Å, half of the Co1–Ni pairs at 2.48 Å, 1/3 of the Co1–Co2 pairs at 2.48 Å and 1/4 of the Co1–Co1 pairs at 2.48 Å (0.4 μB on Ni)", "energy_meV_per_magnetic_atom": 215}, {"order": "spins opposed in none of the Co2–Ni pairs at 2.48 Å, none of the Co1–Ni pairs at 2.48 Å, 1/3 of the Co1–Co2 pairs at 2.48 Å and half of the Co1–Co1 pairs at 2.48 Å", "energy_meV_per_magnetic_atom": 224}, {"order": "spins opposed in all of the Co2–Ni pairs at 2.48 Å, none of the Co1–Ni pairs at 2.48 Å, all of the Co1–Co2 pairs at 2.48 Å and none of the Co1–Co1 pairs at 2.48 Å (1.1 to 1.9 μB on Co)", "energy_meV_per_magnetic_atom": 281}]}, "ground_state": {"method": "r²SCAN", "program": "dft", "energy_above_hull_meV_per_atom": 18}, "notes_on_the_results": {"notes": ["By their coarse meshes of k-points, the list's energies can be several meV off.", "The polarisation is averaged over about 0.1 eV, and is negative since it favours the minority spin.", "This is the lowest state found from 12 collinear starts. The list's distances and energies, per Co or Ni atom, are from rougher runs with fewer k-points, on the structure relaxed from parallel spins. With the two compared states relaxed and with the full k-points, the best other state of short period lies 201 meV per Co or Ni atom higher. An order that turns over less often, as with two layers up and two down, lies closer to parallel spins, at +190 meV per Co or Ni atom with the full k-points, but isn't counted as the best other state. The list leaves out further states, from +265 up."]}}